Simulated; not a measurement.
{"formula": "CrMoO4", "space_group": "Cmmm", "property": "band gap", "method": {"name": "HSE06, without phonons or spin–orbit coupling", "program": "dft", "known_error": "In our tests on 44 magnetic insulators of 3d metals, HSE06 missed the measured gap, mostly an edge of absorption, by 0.7 eV on average, and was usually too wide."}, "notes": ["Those differ slightly, which adds to the error of any difference between the runs, and can by itself fail a check.", "The least direct gap is taken within one spin.", "HSE06's band edges were sought on its k-mesh, at points where the ground state's bands lie at or near their edges, and where its own levels pointed to a narrower gap. So a place that symmetry doesn't fix is usually taken from those bands, and is only rough.", "An atomic sphere holds only a third to three quarters of a 4d or 5d ion's spin.", "Coordinates of k are in the reciprocal axes of the conventional cell.", "The remaining notes are on the crystal's structure and ground state.", "The gap in r²SCAN+U may be too narrow, but a U on Mo or W can also open a gap in a crystal that is really a metal.", "r²SCAN+U can choose the wrong magnetic order, or give one to a crystal that really has none."], "caution": "Some of these results are doubtful; see the notes after them.", "values": {"band_gap_eV": 0.82, "gap_type": "indirect", "valence_top_at": "near k = (0.5, 0.5, 0.25)", "conduction_bottom_at": "Γ", "least_direct_gap_eV": 1.34, "least_direct_gap_at": "zone-boundary point k = (0, 1, 0)", "sizes_of_the_largest_moments_within_atomic_spheres_μB": {"Cr": 2.46, "Mo": 0.59}}, "structure": {"cell": {"a": 6.363, "b": 6.484, "c": 3.079}, "sites": [["Cr", "2a", 0, 0, 0], ["Mo", "2c", 0.5, 0, 0.5], ["O", "4h", 0.1997, 0, 0.5], ["O", "4i", 0, 0.3033, 0]], "relaxed_in": "r²SCAN+U (U = 1 eV on Cr and 2.7 eV on Mo)", "starting_structure": "a calculated one from the Materials Project"}, "ground_state": {"method": "r²SCAN+U", "program": "dft", "energy_above_hull_meV_per_atom": 0, "band_gap_eV": 0.22, "magnetic_order": "ferromagnetic"}, "notes_on_the_results": {"notes": ["Both edges belong to the majority spin.", "HSE06 can hold up moments and open a false gap in a compound of a 4d or 5d metal that is really a metal, as many ruthenates and molybdates are.", "The remaining notes are on the crystal's structure and ground state.", "A U works against bonds between atoms of Mo or W, and favours moments in their place: in our tests with r²SCAN, it removed the pairs of MoO₂'s measured structure, and took the real La₂Mo₂O₇ from 9 to 67 meV per atom above the hull. Here such atoms have moments and lie near enough to bond, so those moments, the structure and any gap may be false, and the crystal may seem more stable than it is."]}, "run_times": {"this_property": ["HSE06 single point with band energies, 2 runs (6 atoms, 128 k-points, spin-polarised): 12 s (bands at 1 k-point) and 15 s (bands at 4 k-points) on 16 vCPUs (AMD EPYC).", "PBEsol+U single point, 2 runs (6 atoms, 54 k-points, spin-polarised): 5 s each on 4 vCPUs (AMD EPYC).", "PBEsol+U search for the lowest filling of the orbitals (6 atoms, 54 k-points, spin-polarised, light settings): 13 s on 4 vCPUs (AMD EPYC).", "HSE06 single point with band energies (6 atoms, 128 k-points, bands at 1 k-point, spin-polarised): 37 s on 16 vCPUs (AMD EPYC).", "Together these used 19 vCPU-minutes."]}}